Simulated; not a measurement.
{"formula": "LiInGe2O6", "space_group": "C2/c", "property": "relaxed structure and formation energy", "method": {"name": "r²SCAN", "program": "dft", "known_error": "On oxides and halides in our tests, it missed measured formation enthalpies by 0.07 eV per atom and volumes by 1% on average. Its competing phases and elements may have used any of our builds. Put on one zero, their energies agreed within 0.13 meV per atom in nine of ten, but about one magnetic run in fifty ended in another state."}, "notes": ["A learned potential took the relaxation's first steps, and DFT finished it. No distortion of lower symmetry was looked for, except any that an order of spins or orbitals brings, so the crystal may be unstable against one.", "The hull is built from a list of measured and predicted phases of these elements, in the same method. Most of those were relaxed by a learned potential and then loosely by DFT, which in a few left the potential's cell as it was.", "A label such as O1 counts that element's sites, in the structure's order.", "The formation energy is relative to bcc Li, tetragonal In, diamond Ge and O₂ molecules.", "Our list of phases has no other structure of this formula, so none was compared.", "The gap in r²SCAN is typically 20 to 30% too narrow, by our tests."], "structure": {"cell": {"a": 10.005, "b": 9.237, "c": 5.543, "beta": 109.08}, "sites": [["Li", "4e", 0, 0.2356, 0.25], ["In", "4e", 0, 0.8941, 0.25], ["Ge", "8f", 0.1959, 0.4123, 0.7288], ["O", "8f", 0.1172, 0.0807, 0.1523], ["O", "8f", 0.1241, 0.247, 0.6125], ["O", "8f", 0.1374, 0.4557, 0.9876]], "relaxed_in": "r²SCAN", "before_relaxation": {"source": "a calculated one from the Alexandria database", "space_group": "C2/c", "cell": {"a": 10.153, "b": 9.38, "c": 5.61, "beta": 109.02}, "sites": [["Li", "4e", 0, 0.2365, 0.25], ["In", "4e", 0, 0.893, 0.25], ["Ge", "8f", 0.1967, 0.4128, 0.7313], ["O", "8f", 0.1164, 0.0808, 0.1517], ["O", "8f", 0.1235, 0.2491, 0.6127], ["O", "8f", 0.1387, 0.4552, 0.9908]]}}, "values": {"formation_energy_eV_per_atom": -1.925, "energy_above_hull_meV_per_atom": 5, "cohesive_energy_eV_per_atom": 4.8, "band_gap_eV": 3.32, "gap_is_direct": false, "least_direct_gap_eV": 3.54, "density_g_per_cm3": 4.98, "volume_Å3_per_atom": 12.1, "magnetic_order": "none", "dimensions_of_bonding": 3, "is_polar": false, "nearest_neighbours_Å": {"Ge–O": 1.72, "Li–O": 1.99, "In–O": 2.11}, "neighbours": {"Li": "4 O (2 at 1.99 and 2 at 2.03 Å) [LiO₄, with angles of 90, 95 and 174°]", "In": "6 O (2 at 2.11, 2 at 2.17 and 2 at 2.25 Å) [InO₆ octahedron, angles 80 to 105°]", "Ge": "4 O (1 at 1.72, 2 at 1.76 and 1 at 1.77 Å) [GeO₄ tetrahedron, angles 106 to 116°]", "O1": "1 Ge at 1.77 Å, 1 Li at 2.03 Å and 2 In at 2.17 and 2.25 Å", "O2": "1 Ge at 1.72 Å, 1 Li at 1.99 Å and 1 In at 2.11 Å", "O3": "2 Ge at 1.76 Å (131° apart)"}, "shortest_distances_of_other_pairs_Å": {"Li–In": 3.02, "Li–Ge": 3.19, "Ge–Ge": 3.21, "In–In": 3.39, "In–Ge": 3.45}, "lowest_mixture_of_other_formulas": [{"formula": "LiInGeO4", "space_group": "Pnma", "share_of_atoms": 0.7, "formation_energy_eV_per_atom": -1.978, "structure_is_from": "the Materials Project"}, {"formula": "GeO2", "space_group": "P4_2/mnm", "share_of_atoms": 0.3, "formation_energy_eV_per_atom": -1.818, "structure_is_from": "the Materials Project"}], "energy_above_that_mixture_meV_per_atom": 5}, "notes_on_the_results": {"notes": ["Through its 4 O, Li shares edges with 3 In, and corners with 4 Ge. Through its 6 O, In shares edges with 3 Li and 2 In, and corners with 6 Ge. Through its 4 O, Ge shares corners with 2 Li, 3 In and 2 Ge (Ge–O–Ge 131°).", "The relaxed crystal is itself among the listed phases, one from Alexandria.", "No moments survive from a start with parallel spins.", "The band gap is indirect, from the zone-boundary point k = (1, 0, 0) to Γ. The least direct gap lies at Γ. Here k is in the reciprocal axes of the conventional cell."]}, "run_times": {"relaxation_and_ground_state": ["The learned potential PET-MAD, first guess at the structure, which DFT may not use (20 atoms): 11 s on 4 vCPUs (Intel Xeon).", "r²SCAN single point, 2 runs (20 atoms): 12 s (36 k-points, spin-polarised) and 30 s (168 k-points) on 4 vCPUs.", "r²SCAN relaxation (20 atoms, 36 k-points, 5 steps): 15 s on 4 vCPUs (Intel Xeon 6975P-C).", "r²SCAN single point with band energies, 2 runs (20 atoms, 36 k-points): 7 s (bands at 10 k-points) and 22 s (bands at 87 k-points) on 4 vCPUs.", "Together these used 6.5 vCPU-minutes."]}}